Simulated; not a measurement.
{"step": "Co(tmeda)(C2H4)Cl* → Co(tmeda)Cl* + C2H4*", "abbreviations": {"tmeda": "tetramethylethylenediamine, C6H16N2"}, "face": "Co(0001)", "about": "Part of a network of reactions for the thermal atomic layer deposition of Co on itself. The slab was cut from the crystal at rev-vdW-DF2's lattice (a = 2.478, c = 4.003 Å), and is 6.0 Å thick, with its lowest 50% of atoms held. It's a magnet in rev-vdW-DF2, with up to 1.7 μB on an atom, and the learned potentials that proposed its structures take no spin. In rev-vdW-DF2's tests of this slab with Cl, CO and an adatom, a finer k-mesh than the energies' moved an energy of adsorption by up to 0.02 eV (1.2%), a wider cell (where the site was the same) by 0.01 eV (0.7%), and more held layers by 0.02 eV (0.9%), where the percentages are of those energies' mean size. r²SCAN+rVV10 makes the clean slab a stronger magnet than rev-vdW-DF2 does (1.80 μB an atom against 1.67), and can stand apart on it: counted from CH₄ and H₂, it puts a C atom 0.67 eV higher, against at most 0.13 on the pure metals without spin.", "method": "Plane-wave PAW DFT in our DFT code. rev-vdW-DF2 made the structures and vibrations, from starts that learned potentials proposed, and r²SCAN+rVV10, optB88-vdW and RPBE are single points on those structures. optB88-vdW is close kin to rev-vdW-DF2, so their agreement shows little, and RPBE has no dispersion, so it binds large fragments too weakly. A star marks what is adsorbed. Each fragment is alone in its cell on a clean face, where a film that grows is crowded and rough. Energies are electronic, with no zero-point energy unless they say so. The slab is Co100, with its lowest 50 atoms held, in a cell of 1.33 nm² by 25 Å, with a dipole correction. Its k-mesh is 2×2 shifted for structures and 2×2 shifted for energies, which are extrapolated from a Gaussian smearing of 0.2 eV. Each energy had a search for lower electronic states. rev-vdW-DF2's also tested for a magnet, and the other methods have spin only where it found one. Wavenumbers are with the slab held still, so by the reduced mass the stretch of a bond to one of its atoms is too low, by up to about half where that atom is much the lighter. Reactants and products are each at their lowest found, and apart, from runs that aren't among those timed here. Atoms count as bonded within 1.22 times the sum of their covalent radii plus 0.1 Å, and hollows of different stacking aren't told apart.", "search": "The learned potential PET-MAD began 64 scans, and refined the lowest. Another learned potential climbed from 32 copies of the lowest tops. DFT tried 3 of the lowest paths, and a lower one may exist. Moves between sites and conformers are taken to be faster than the step. One calculator jumped between all these structures, which is the likely cause of any warning on its trajectory's energy.", "known_errors": ["Against 15 barriers of small molecules on Ru, Rh, Ir and NiAl, derived from measurements (three are those of functionals that match molecular beams, one of them RPBE), the mean absolute error was 0.41 eV (46% of the mean size) in rev-vdW-DF2, 0.50 (55%) in r²SCAN+rVV10, 0.35 (39%) in optB88-vdW and 0.16 (18%) in RPBE. On average rev-vdW-DF2 put the 7 from the gas 0.56 eV (77%) too low, the 5 splittings on the surface 0.29 eV (31%) too low and the 3 recombinations 0.28 eV (22%) too high. In rev-vdW-DF2, 29 differences between them of over 0.2 eV (0.87 on average) were 58% off, and 86% had the right sign. So rev-vdW-DF2 missed our pass mark (0.2 eV and 25%, with differences under 50% off and 85% right in sign). RPBE met it. Trends between faces are barely tested. No measured case had a halogen, a precursor or a large ligand, or was on Mo or a silicide.", "In all 26 whole reactions that were checked against tabulated enthalpies (of metal halides, carbonyls and RuO₄), all four methods put the way from the gaseous precursor to the film too far uphill, by a mean 1.6 to 1.9 eV a molecule (47% to 57% of the mean size). Their spread doesn't show this error, and how it's shared among the steps is unknown.", "A random 162 steps were searched again on PET-MAD alone, about three times as hard and from another seed. In rev-vdW-DF2 its top was over 0.1 eV lower (about 14% of a typical barrier) in 24, and that much higher in 11. Only 10 of the lower ones were converged saddles that lead to the products, and those were at most 0.5 eV lower.", "As a test of the program alone, VASP made r²SCAN+rVV10 single points on the same structures for 1099 steps of smaller fragments without spin. Its barriers differed from our DFT code's by a mean 0.004 eV (0.6% of their mean size), and by at most 0.03."], "outcome": "On the lowest proposed path DFT couldn't converge this step's saddle, so the barrier is only an estimate, which may be too high or too low. The top is no stationary point: DFT relaxed it with its reacting coordinates held where PET-MAD's path was highest, and with springs on any other bond within the adsorbate that was about to part. ", "reaction_energy_eV": {"rev-vdW-DF2": -0.58, "r²SCAN+rVV10": -0.61, "optB88-vdW": -0.61, "RPBE": -0.83, "range": "0.25 eV, 38% of their mean size (0.03 eV without RPBE)", "signs": "agree"}, "in_rev-vdW-DF2": {"apart": {"Co(tmeda)(C2H4)Cl*": "Co to 3 Co; C to 1 Co; C to 3 Co; Cl to 1 Co", "Co(tmeda)Cl*": "Co to 3 Co; Cl to 1 Co", "C2H4*": "C to 1 Co; C to 3 Co"}, "at_the_top": {"bonds_to_the_slab_Å": {"Co1–Co(s)": [2.3, 2.37, 2.72], "C2–Co(s)": [1.99], "C5–Co(s)": [2.08, 2.12, 2.33], "H6–Co(s)": [1.8], "Cl32–Co(s)": [2.32, 2.33]}, "own_bonds_Å": {"C2–C5": 1.47, "C5–H6": 1.15, "C8–N12": 1.48, "N12–C13": 1.48, "N12–C17": 1.48, "C17–C20": 1.52, "Co1–N23": 2.19, "C20–N23": 1.49, "N23–C24": 1.48, "N23–C28": 1.48, "Co1–Cl32": 2.53}, "bader_charge_e": -0.42, "bader_charges_e": {"Co1": 0.54, "C2": -0.22, "C5": -0.32, "C8": 0.3, "N12": -0.94, "C13": 0.29, "C17": 0.32, "C20": 0.3, "N23": -0.94, "C24": 0.29, "C28": 0.29, "Cl32": -0.56}, "work_function_eV": {"clean": 5.22, "with_it": 3.33}, "d_band_centre_of_the_bonded_atoms_when_clean_eV": -1.39, "moment_of_the_cell_μB": {"clean": 165.6, "with_it": 166.09}, "largest_move_of_a_slab_atom_Å": 0.24, "wavenumbers_cm-1": "27i 49 64 70 77 87 91 104 115 139 173 191 203 213 217 224 236 250 266 281 284 310 329 347 375 382 419 435 443 460 499 573 623 702 758 781 874 909 912 936 981 991 1002 1022 1045 1049 1059 1080 1084 1097 1136 1142 1163 1186 1214 1228 1265 1271 1333 1337 1364 1372 1385 1389 1410 1418 1424 1429 1431 1433 1440 1443 1448 1455 1460 1462 2422 2861 2869 2875 2880 2889 2893 2899 2922 2959 2969 2971 2981 2982 2988 2996 3032 3056 3057 3061", "structure_Å": "Co1 0.00 0.00 1.94; C2 -2.48 0.36 2.04; H3 -1.79 0.49 2.89; H4 -3.02 -0.59 2.13; C5 -3.34 1.49 1.69; H6 -4.45 1.21 1.78; H7 -3.20 2.45 2.21; C8 -0.94 2.45 4.07; H9 -1.78 1.81 4.35; H10 -0.72 3.12 4.93; H11 -1.23 3.07 3.21; N12 0.26 1.66 3.71; C13 1.34 2.64 3.47; H14 1.04 3.31 2.64; H15 1.52 3.25 4.37; H16 2.26 2.13 3.18; C17 0.64 0.75 4.81; H18 0.60 1.28 5.79; H19 1.69 0.46 4.65; C20 -0.25 -0.48 4.86; H21 -0.03 -1.06 5.78; H22 -1.31 -0.18 4.93; N23 -0.11 -1.35 3.66; C24 -1.27 -2.27 3.61; H25 -1.19 -2.90 2.71; H26 -2.21 -1.71 3.56; H27 -1.29 -2.91 4.51; C28 1.09 -2.21 3.81; H29 0.94 -2.90 4.66; H30 1.99 -1.61 3.99; H31 1.24 -2.79 2.89; Cl32 2.52 -0.11 2.01; Co(s) 0.55 1.05 -0.04; Co(s) -0.70 -1.21 0.02; Co(s) -1.90 0.95 0.23; Co(s) -4.44 1.00 -0.01; Co(s) -3.14 3.12 0.04; Co(s) 1.76 -1.19 0.10; Co(s) 3.04 1.02 0.03"}}, "notes": ["Whatever has over nine atoms other than H is in a wider cell than the rest. Each energy is taken against its own cell's clean slab.", "In r²SCAN+rVV10, RPBE the top lies below the reactants or the products, so the barrier is only the rise to the higher of those."], "doubts": ["Some of these results are doubtful; see the notes after them."], "notes_on_the_results": {"doubts": ["Co(tmeda)(C2H4)Cl* changes the cell's moment by +0.6 μB in rev-vdW-DF2, but by +2.7 in r²SCAN+rVV10, so their magnetic states may differ.", "Co(tmeda)Cl* has a pose 0.29 eV lower in rev-vdW-DF2 that counts as broken, though its Co–Cl distance is only 2.90 Å, so its energy depends on where a bond is taken to end.", "The top changes the cell's moment by +0.5 μB in rev-vdW-DF2, but by +3.3 in r²SCAN+rVV10, so their magnetic states may differ."]}, "run_times": ["a search for a fragment's poses with the learned potential PET-MAD (132 atoms): 1,980 s on 16 vCPUs (AMD EPYC).", "a search for a step's saddles with the learned potential PET-MAD (132 atoms): 7,787 s on 16 vCPUs (AMD EPYC).", "rev-vdW-DF2 search for a saddle and its ends in our DFT code, with the learned potential PET-MAD choosing the steps, 2 runs (132 atoms): 961 to 4,720 s each on 16 vCPUs (AMD EPYC).", "rev-vdW-DF2 relaxation of a slab in our DFT code (100 atoms): 225 s on 16 vCPUs (AMD EPYC).", "rev-vdW-DF2 single point on a slab in our DFT code, with a search for lower electronic states, 3 runs (100 to 132 atoms): 462 to 685 s each on 16 vCPUs (Intel Xeon).", "r²SCAN+rVV10 single point on a slab in our DFT code, with a search for lower electronic states, 2 runs (100 to 132 atoms): 836 to 934 s each on 16 vCPUs (Intel Xeon).", "optB88-vdW single point on a slab in our DFT code, with a search for lower electronic states, 2 runs (100 to 132 atoms): 289 to 963 s each on 16 vCPUs (AMD EPYC, Intel Xeon).", "RPBE single point on a slab in our DFT code, with a search for lower electronic states, 2 runs (100 to 132 atoms): 297 to 481 s each on 16 vCPUs (AMD EPYC, Intel Xeon).", "searches for saddles and their ends with a learned potential, and not DFT (132 atoms): 23 s on one shared H100.", "rev-vdW-DF2 force constants of an adsorbate by finite differences in our DFT code, 6 runs (132 atoms): 1,493 to 7,761 s each on 16 vCPUs (AMD EPYC, Intel Xeon)."]}